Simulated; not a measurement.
{"formula": "MgWO4", "space_group": "P2/c", "property": "the electronic and static permittivities, Born charges and optical vibrations at Γ", "method": {"name": "the dielectric response, starting from the crystal as relaxed in HSE06+D3", "program": "our DFT code", "run_in": "HSE06+D3", "as_run": ["Our DFT code calculated the response to a field and the vibrations at Γ by perturbation theory in HSE06+D3, for the relaxed crystal. The force constants come from a coarser k-mesh than usual, and are corrected by the change that r²SCAN shows between the two."], "by_quantity": ["birefringence: HSE06+D3, of the electrons alone, at long wavelengths; in size", "refractive index: HSE06+D3, of the electrons alone, at long wavelengths"], "in_general": "Perturbation theory gives the electronic permittivity and, except in most magnets, the Born charges. Where it can't take the ground state's functional, another stands in. Harmonic vibrations give the ions' part. Against measurements, r²SCAN's electronic permittivity was typically 5% off (HSE06's 2%), at worst 31% high or 66% low, and the top frequency 3%. Across 120 crystals, r²SCAN's static permittivity was typically 4% off below 20, and 21% above. Our DFT code gives the electrons' response and force constants. A repeat uses VASP. Our own scripts take slopes where runs give only forces or Berry phases, impose symmetry and sum rules, find the modes, and apply Gonze and Lee's formulas."}, "notes": ["Our DFT code calculated the response to a field and the vibrations at Γ by perturbation theory in HSE06+D3, for the relaxed crystal. The force constants come from a coarser k-mesh than usual, and are corrected by the change that r²SCAN shows between the two."], "values": {"electronic_permittivity": 3.92, "static_permittivity": 12.8, "refractive_index": 1.98, "birefringence": 0.182, "lowest_optical_vibration_at_Γ_in_cm⁻¹": 103, "highest_vibration_at_Γ_without_the_longitudinal_shift_in_cm⁻¹": 956, "highest_vibration_at_Γ_with_the_longitudinal_shift_in_cm⁻¹": 959}, "structure": {"cell": {"a": 4.649, "b": 5.632, "c": 4.887, "beta": 90.54}, "sites": [["Mg", "2e", 0, 0.1716, 0.25], ["W", "2f", 0.5, 0.6826, 0.25], ["O", "4g", 0.2431, 0.1221, 0.5994], ["O", "4g", 0.2833, 0.3933, 0.0635]], "relaxed_in": "HSE06+D3", "starting_structure": "a measured one from the Crystallography Open Database"}, "notes_on_the_results": {"notes": ["Electronic permittivity ε∞, with the ions held: 3.82 along b, and from 3.61 to 4.33 in the plane of a and c, with a mean of 3.92. Well below the gap and above the vibrations, the mean gives a refractive index of 1.980, and the birefringence is 0.182.", "Born charges in e, as means over directions: Mg +2.61 (principal values +2.32, +2.45 and +3.07), W +5.86 (principal values +4.60, +5.68 and +7.29), O1 −2.03 (principal values −3.76, −1.29 and −1.04), O2 −2.20 (principal values −3.67, −1.93 and −1.01).", "Static permittivity, with the ions free and the cell held: 10.6 along b, and from 10.7 to 17.2 in the plane of a and c, with a mean of 12.8. Of the 8.92 that the ions add to the mean, 1.93 comes from the vibration at 250 cm⁻¹ (kinetic energy 75% O and 20% W), 1.15 from that at 314 cm⁻¹ (72% Mg and 21% O) and 0.97 from that at 585 cm⁻¹ (89% O and 11% W). The lowest vibration that adds 0.1 or more is at 199 cm⁻¹ (72% O and 24% Mg), and adds 0.43. The polar vibrations' mean frequency, weighted by what each adds and taken over inverse squares, is 313 cm⁻¹.", "Optical vibrations at Γ, without the longitudinal shift, run from 103 to 956 cm⁻¹, and number 33. The lowest one's kinetic energy is 90% W, and the highest one's 96% O. With the field that a long polar wave brings, the highest frequency in any direction is 959 cm⁻¹."]}, "run_times": {"this_calculation": ["Our DFT code, HSE06+D3 DFPT Γ-point phonons with their ground state (12 atoms, 36 k-points): 5.5 min on 16 vCPUs (Intel Xeon).", "Our DFT code, r²SCAN DFPT Γ-point phonons with their ground state, 2 runs (12 atoms): 55 s (36 k-points) and 63 s (72 k-points) on 16 vCPUs (AMD EPYC).", "Our DFT code, HSE06 single point (12 atoms, 24 k-points): 35 s on 16 vCPUs (Intel Xeon).", "Our DFT code, HSE06 DFPT permittivity and Born charges with their ground state (12 atoms, 24 k-points, 32-point k-mesh for the field's response in a reduced basis, 3×3×3 k-mesh for the exact exchange in that response): 47 min on 16 vCPUs (Intel Xeon).", "Together these used 15 vCPU-hours."]}}